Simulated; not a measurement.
{"formula": "ScPdSb", "space_group": "F-43m", "property": "point defect", "of": {"defect": "C on Sb's site"}, "method": {"name": "r²SCAN supercell at one k-point, searched from several starting structures in PBEsol, corrected for its size, and set against HSE06's band edges", "program": "VASP 6.6.1, with our DFT code for the band edges and the permittivity, and pydefect 0.10.1 for the correction", "known_error": "Twenty-four acceptors' levels were 0.26 eV from measured ones on average, and mostly too deep; formation energies were 0.5 eV off for Schottky and Frenkel pairs, nearly all in halides, and a like calculation of neutral oxygen vacancies was 0.8 eV off."}, "notes": ["Charges from +1 to −1 were calculated, in a supercell of 48 atoms whose images lie 11.0 Å apart. There, at one mean-value k-point, away from Γ, VASP relaxed nine defect structures with PBEsol, and then, with r²SCAN, the best at each charge that the defect held. A relaxation stops, often at its first step in the second functional, once it is predicted to gain under 4 meV more in the first or 8 meV in the second, and that gain is counted. One that runs out of steps may have up to 50 meV left. The size correction (after Kumagai and Oba) uses a static permittivity of 19.4.", "This method can miss carriers that trap themselves on low-spin Co in its oxides, so it may miss one on Pd here, and a shallow level may in truth be deep.", "Only the nearest neighbours are listed, so longer bonds may be left out."], "caution": "The crystal's structure or ground state is in some doubt; see the notes after the results.", "structure": {"cell": {"a": 6.342}, "sites": [["Sc", "4a", 0, 0, 0], ["Pd", "4c", 0.25, 0.25, 0.25], ["Sb", "4b", 0.5, 0.5, 0.5]], "relaxed_in": "r²SCAN", "starting_structure": "a calculated one from the Materials Project"}, "values": {"host_band_gap_eV": 0.47, "stable_charges": [0, -1], "transition_levels": [{"charges": "0/-1", "above_valence_band_eV": 0.02, "below_conduction_band_eV": 0.45, "kind": "shallow acceptor"}], "formation_energy_with_fermi_level_at_valence_band_top_eV": {"+1": 5.06, "0": 4.42, "-1": 4.44}, "formation_energy_with_fermi_level_in_mid_gap_eV": 4.2, "growth_for_these_energies": {"favours_the_defect": "most", "chemical_potentials_from_elements_at_0_K_eV": {"C": 0.0, "Sb": -1.39}, "in_equilibrium_with": ["elemental C", "solid Sc₃C₄ from the Materials Project", "solid Sc₂Pd₅ (structure by analogy)"]}}, "ground_state": {"method": "r²SCAN", "program": "our DFT code", "energy_above_hull_meV_per_atom": 0, "magnetic_order": "none"}, "notes_on_the_results": {"notes": ["Aligned by the mean electrostatic potential, HSE06's valence-band top lies 0.02 eV below r²SCAN's, and its conduction-band bottom 0.10 eV above r²SCAN's, whose gap is 0.34 eV with the supercell's settings. These values leave out spin–orbit coupling, which narrows the ground state's gap by 0.06 eV. Unless it is said below, a deep level stays put while those edges move, so its depth changes by that edge's shift.", "The level (0/−1) is shallow: no deeper state of its hole was found by a search that began in PBEsol, and a hydrogen-like model with a calculated band mass of 0.56 free-electron masses binds it by roughly 0.02 eV. No positive state was found to be stable in the gap (though the crossing (+1/−1) lies only 0.31 eV inside the valence band).", "At a charge of −1, it has 4 Pd at 2.64 to 2.68 Å and 6 Sc at 2.99 to 3.03 Å, where Sb had 4 Pd at 2.75 Å and 6 Sc at 3.17 Å.", "At a charge of +1 it or the atoms near it can rearrange, but the best such structure that was found misses being stable by 0.65 eV where it comes nearest: it has 3 Pd at 2.30 to 2.35 Å and 3 Sc at 2.68 to 2.73 Å, where Sb had 4 Pd at 2.75 Å and 6 Sc at 3.17 Å (of which 3 Sc are now 3.65 Å away and 1 Pd is now 3.61 Å away), and lies 0.7 Å off the site.", "The remaining notes are on the crystal's structure and ground state.", "Without spin–orbit coupling, a narrow gap in r²SCAN of a compound of Sb, Te, Hg or Tl can be too wide as well as too narrow."]}, "run_times": {"this_property": ["Our DFT code, r²SCAN single point (3 atoms, 5×5×5 k-mesh): 5 s on 4 vCPUs (AMD EPYC).", "Our DFT code, HSE06 single point with band energies (3 atoms, 6×6×6 k-mesh, bands at 1 k-point): 17 s on 16 vCPUs (AMD EPYC).", "Our DFT code, r²SCAN single point with band energies (3 atoms, 7×7×7 k-mesh, bands at 4 k-points): 6 s on 4 vCPUs (AMD EPYC).", "Our DFT code, r²SCAN DFPT Γ-point phonons, permittivity and Born charges with their ground state (3 atoms, 7×7×7 k-mesh, further k-points of its own for the field's response): 25 s on 4 vCPUs (AMD EPYC).", "pydefect, finite-size charge corrections, 8 runs: 1 to 3 s each on 4 vCPUs, summing to 19 s.", "Its runs, timed or not, include those on the perfect crystal, and any on an element, but not those behind its hull of competing phases."]}}